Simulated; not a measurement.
{"formula": "Ag2Au", "space_group": "Cmcm", "property": "Bader charges", "method": {"name": "r²SCAN, with Bader's analysis of the density", "program": "our DFT code", "known_error": "In our tests on over 100 crystals, our DFT code's and VASP's mean charges of an element differed by 0.01 e in the median, and by about 0.3 e at most, in perchlorates, where our DFT code's match a calculation with all the electrons."}, "notes": ["A Bader charge is not an oxidation state: in a salt it's usually smaller, and in an alloy it also counts how the atoms share the space.", "Our own script averages the atoms' charges, and gives any maximum of the density on a bond between two like atoms of a non-metal or metalloid to those atoms.", "Electrons between the atoms, as in an electride, count as an atom's unless the density has a maximum there.", "The values leave out spin–orbit coupling."], "values": {"mean_charges_e": {"Ag": 0.15, "Au": -0.29}, "mean_basin_volumes_Å3": {"Ag": 16.3, "Au": 19.5}}, "structure": {"cell": {"a": 8.68, "b": 5.026, "c": 4.786}, "sites": [["Ag", "8g", 0.1663, 0.1661, 0.25], ["Au", "4c", 0, 0.6653, 0.25]], "relaxed_in": "r²SCAN", "starting_structure": "a calculated one from the Alexandria database"}, "ground_state": {"method": "r²SCAN", "program": "our DFT code", "energy_above_hull_meV_per_atom": 7, "magnetic_order": "none"}, "notes_on_the_results": {"notes": ["The remaining notes are on the crystal's structure and ground state.", "Another structure of this formula, one from Alexandria in space group Immm, lies 6 meV per atom below the crystal."]}, "run_times": {"this_property": ["Our DFT code, r²SCAN single point with Bader charges (6 atoms, 900 k-points): 19 s on 4 vCPUs (AMD EPYC)."]}}